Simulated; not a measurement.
{"formula": "CuGe13Si17P", "space_group": "Pm", "property": "Bader charges", "method": {"name": "r²SCAN, with Bader's analysis of the density", "program": "our DFT code", "known_error": "In our tests on over 100 crystals, our DFT code's and VASP's mean charges of an element differed by 0.01 e in the median, and by about 0.3 e at most, in perchlorates, where our DFT code's match a calculation with all the electrons."}, "notes": ["Sites are numbered by element in the order of the structure's list, and are given only where an element's atoms differ by 0.05 e or more.", "A Bader charge is not an oxidation state: in a salt it's usually smaller, and in an alloy it also counts how the atoms share the space.", "Our own script averages the atoms' charges, and gives any maximum of the density on a bond between two like atoms of a non-metal or metalloid to those atoms.", "Electrons between the atoms, as in an electride, count as an atom's unless the density has a maximum there."], "structure": {"cell": {"a": 5.581, "b": 3.923, "c": 30.493, "beta": 90.1}, "sites": [["Cu", "1a", -0.0029, 0, 0.0001], ["Ge", "1a", 0.0455, 0, 0.6261], ["Ge", "1a", 0.0475, 0, 0.8853], ["Ge", "1a", 0.0515, 0, 0.1136], ["Ge", "1a", 0.2938, 0, 0.4346], ["Ge", "1a", 0.2968, 0, 0.6926], ["Ge", "1b", 0.5412, 0.5, 0.1818], ["Ge", "1b", 0.5416, 0.5, 0.9431], ["Ge", "1b", 0.555, 0.5, 0.4346], ["Ge", "1b", 0.5561, 0.5, 0.6909], ["Ge", "1b", 0.7931, 0.5, 0.1169], ["Ge", "1b", 0.8028, 0.5, 0.2462], ["Ge", "1b", 0.8053, 0.5, 0.5008], ["Ge", "1b", 0.8075, 0.5, 0.7569], ["Si", "1a", 0.0449, 0, 0.3697], ["Si", "1a", 0.0552, 0, 0.5003], ["Si", "1a", 0.0532, 0, 0.2443], ["Si", "1a", 0.0567, 0, 0.7581], ["Si", "1a", 0.293, 0, 0.1802], ["Si", "1a", 0.3026, 0, 0.9509], ["Si", "1a", 0.3017, 0, 0.3077], ["Si", "1a", 0.3051, 0, 0.5628], ["Si", "1a", 0.31, 0, 0.0487], ["Si", "1a", 0.3075, 0, 0.8209], ["Si", "1b", 0.5411, 0.5, 0.054], ["Si", "1b", 0.5458, 0.5, 0.5638], ["Si", "1b", 0.5445, 0.5, 0.3091], ["Si", "1b", 0.5483, 0.5, 0.8196], ["Si", "1b", 0.7961, 0.5, 0.626], ["Si", "1b", 0.7997, 0.5, 0.8811], ["Si", "1b", 0.8027, 0.5, 0.3703], ["P", "1b", 0.8106, 0.5, 0.0005]], "relaxed_in": "r²SCAN", "starting_structure": "a calculated one from the Open Quantum Materials Database"}, "values": {"mean_charges_e": {"Cu": -0.05, "Ge": -0.18, "Si": 0.2, "P": -0.98}, "charges_of_unlike_sites_e": {"Ge1": -0.26, "Ge2": -0.3, "Ge3": -0.14, "Ge4": -0.17, "Ge5": -0.09, "Ge6": -0.18, "Ge7": -0.11, "Ge8": -0.09, "Ge9": -0.1, "Ge10": -0.11, "Ge11": -0.26, "Ge12": -0.26, "Ge13": -0.26, "Si1": 0.08, "Si2": 0.25, "Si3": 0.17, "Si4": 0.25, "Si5": 0.25, "Si6": 0.4, "Si7": 0.02, "Si8": 0.09, "Si9": 0.2, "Si10": 0.07, "Si11": 0.68, "Si12": 0.1, "Si13": 0.08, "Si14": 0.11, "Si15": 0.26, "Si16": 0.26, "Si17": 0.1}, "mean_basin_volumes_Å3": {"Cu": 15.5, "Ge": 22.7, "Si": 19.7, "P": 22.6}}, "ground_state": {"method": "r²SCAN", "program": "our DFT code", "energy_above_hull_meV_per_atom": 47, "magnetic_order": "none"}, "run_times": {"this_property": ["Our DFT code, r²SCAN single point with Bader charges (32 atoms, 140 k-points): 90 s on 16 vCPUs (AMD EPYC)."]}}